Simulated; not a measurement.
{"formula": "Ba3WO6", "space_group": "R-3", "property": "lattice thermal conductivity", "of": {"temperature_K": 600}, "method": {"name": "the phonons' Boltzmann equation with three-phonon, four-phonon and isotope scattering, and wave-like tunnelling between branches, on forces from r²SCAN", "program": "The DFT code, phono3py 4.13 and FourPhonon 1.3, with our own scripts for the force constants", "known_error": "In our test of r²SCAN near 300 K on 7 crystals with such strongly damped phonons, it was typically a factor of 1.4 from the measured value, and mostly too low."}, "notes": ["The crystal is taken as perfectly ordered, and any mixing of its elements on one kind of site, as in a solid solution, would usually lower the conductivity, and greatly if their masses differ widely.", "The conductivity is a mean over directions, for the perfect lattice as it is at 0 K, whether or not that survives to this temperature.", "The force constants were fitted to the forces in 70 randomly displaced supercells, with Born charges found by perturbation theory with r²SCAN.", "The strongest bonds set the cubic forces' share, which says little of a loosely held atom.", "The carriers' medians are weighted by the heat that each mode carries, and that of the free path needn't be the product of the other two. These medians follow whichever modes still carry the heat, so more scattering can raise them.", "Branches are counted from the lowest at each wavevector.", "The phonons' mesh has 375 wavevectors, and a listed mode's share of the heat is that of all its equivalent wavevectors together. The modes nearest Γ also stand for the longer waves that the mesh misses, so their shares, and those of the lowest frequencies, depend on the mesh.", "Tunnelling between branches is in the conductivity, and is left out of the shares of the heat and of the medians.", "An element's sites are numbered in the order in which the structure lists them.", "Wavevectors q are in the reciprocal axes of the conventional cell.", "The values leave out spin–orbit coupling.", "The remaining notes are on the crystal's structure and ground state.", "In a wide-gap oxide of Ti, V, Nb, Ta, Mo or W, the gap in r²SCAN is typically 0 to 15% below the measured edge of absorption, by our tests."], "caution": "Some of these results are doubtful; see the notes after them.", "structure": {"cell": {"a": 10.314, "c": 12.033}, "sites": [["Ba", "18f", 0.0392, 0.269, 0.2076], ["W", "3a", 0, 0, 0], ["W", "3b", 0, 0, 0.5], ["O", "18f", 0.0245, 0.1633, 0.9059], ["O", "18f", 0.0229, 0.1674, 0.4105]], "relaxed_in": "r²SCAN", "starting_structure": "a calculated one from the Alexandria database"}, "values": {"conductivity_W_per_m_K": 1.6, "conductivity_by_axis_W_per_m_K": {"a": 1.7, "b": 1.7, "c": 1.5}, "isotopically_pure_conductivity_W_per_m_K": 1.6, "conductivity_in_100_nm_grains_W_per_m_K": 1.3, "conductivity_by_axis_within_one_100_nm_grain_W_per_m_K": {"a": 1.4, "b": 1.4, "c": 1.2}, "frequency_below_which_heat_is_carried_in_100_nm_grains_cm-1": {"50%": 39, "90%": 130}, "percent_of_heat_by_the_lowest_three_branches_in_100_nm_grains": 72, "lattice_thermal_diffusivity_mm2_per_s": 0.75, "isochoric_heat_capacity_MJ_per_m3_K": 2.13, "heat_carriers": {"median_free_path_nm": 21, "median_speed_km_per_s": 2.0, "median_lifetime_ps": 8.8, "percent_of_heat_capacity_that_carries_half_the_heat": 0.62}, "frequency_below_which_heat_is_carried_cm-1": {"50%": 35, "90%": 115}, "percent_of_heat_by_frequency_cm-1": {"0 to 50": 73, "50 to 100": 16, "100 to 150": 5, "150 to 200": 1, "200 to 250": 0, "250 to 300": 0, "300 to 350": 1, "over 350": 5}, "percent_of_heat_by_branch": {"1": 23, "2": 30, "3": 25, "4": 2, "5": 2, "6": 2, "7 to 60": 16}, "modes_that_carry_the_most_heat": [{"branch": 3, "at": "q = (1/5, 0, 0)", "equivalent_wavevectors": 6, "frequency_cm-1": 33, "speed_km_per_s": 4.4, "lifetime_ps": 15, "percent_of_heat": 9.1}, {"branch": 2, "at": "q = (1/5, 0, 0)", "equivalent_wavevectors": 6, "frequency_cm-1": 17, "speed_km_per_s": 2.3, "lifetime_ps": 35, "percent_of_heat": 5.6}, {"branch": 3, "at": "q = (0, 1/5, 1/5)", "equivalent_wavevectors": 6, "frequency_cm-1": 40, "speed_km_per_s": 4.2, "lifetime_ps": 9.2, "percent_of_heat": 4.0}, {"branch": 3, "at": "q = (1/5, 0, 1/5)", "equivalent_wavevectors": 6, "frequency_cm-1": 39, "speed_km_per_s": 4.1, "lifetime_ps": 8.2, "percent_of_heat": 3.4}, {"branch": 2, "at": "q = (1/5, 0, 1/5)", "equivalent_wavevectors": 6, "frequency_cm-1": 20, "speed_km_per_s": 2.2, "lifetime_ps": 26, "percent_of_heat": 3.3}, {"branch": 3, "at": "q = (0, 0, 1/5)", "equivalent_wavevectors": 2, "frequency_cm-1": 24, "speed_km_per_s": 4.2, "lifetime_ps": 21, "percent_of_heat": 2.9}, {"branch": 2, "at": "q = (0, 1/5, 1/5)", "equivalent_wavevectors": 6, "frequency_cm-1": 18, "speed_km_per_s": 2.0, "lifetime_ps": 27, "percent_of_heat": 2.6}, {"branch": 1, "at": "q = (1/5, 0, 1/5)", "equivalent_wavevectors": 6, "frequency_cm-1": 18, "speed_km_per_s": 2.0, "lifetime_ps": 25, "percent_of_heat": 2.5}], "heat_capacity_weighted_anharmonic_linewidth_percent_of_frequency": 6.8, "cubic_forces_at_classical_thermal_displacements_percent_of_harmonic": 24, "four_phonon_percent_of_heat_carrying_phonons_scattering": 9, "tunnelling_percent_of_conductivity": 29}, "ground_state": {"method": "r²SCAN", "program": "dft", "energy_above_hull_meV_per_atom": 66, "magnetic_order": "none"}, "notes_on_the_results": {"notes": ["The conductivity would be 7% higher without four-phonon scattering, and unchanged in the relaxation-time approximation.", "Our own correction for the longest sound waves, which phono3py's mesh samples poorly, gives 11% of the conductivity.", "The grains' walls are taken to scatter every phonon. The conductivity in grains includes 0.46 W/(m K) of tunnelling, which was calculated again with the walls' scattering added to the modes' widths. The values by axis within one grain include tunnelling.", "Tunnelling isn't calculated again for the mean values without four-phonon scattering and with one isotope of each element, but is held at 0.46 W/(m K).", "By the fitted force constants, the lowest optical mode at Γ is 64 cm⁻¹, with 80% of its kinetic energy on Ba and 14% on W (11% on W1); and the lowest mode of the waves that double the cell, at q = (1/2, 0, 1/2), is 41 cm⁻¹, with 64% of its kinetic energy on Ba, 25% on W (25% on W2) and 11% on O. A mode can be low because its atoms are heavy, so these shares needn't show which atom is held most loosely.", "At 600 K its phonons are strongly damped. Heat then also shifts their frequencies, which is left out, and can change the value by a third or more.", "A separate calculation of its harmonic spectrum, by frozen waves, found no imaginary mode at its own wavevectors.", "The remaining notes are on the crystal's structure and ground state.", "The crystal lies 66 meV per atom above another structure of this formula, one built by analogy with a form of Sr₃WO₆, in space group P1."]}, "run_times": {"this_property": ["Drawing of randomly displaced supercells: 2 s on 4 vCPUs (AMD EPYC).", "r²SCAN single point, 72 runs: from 6 s (60 atoms, 4 k-points) to 34 s (100 atoms, 4 k-points) on 16 vCPUs, summing to 17 min.", "r²SCAN single point, 2 runs (80 atoms, 2 k-points): 23 s each on 4 vCPUs (AMD EPYC).", "r²SCAN DFPT permittivity and Born charges with their ground state (20 atoms, 32 k-points, further k-points of its own for the field's response): 17 s on 16 vCPUs (AMD EPYC).", "phono3py and FourPhonon, phonon Boltzmann transport with three-phonon scattering and randomly sampled four-phonon processes, after a fit of force constants to given forces (20 atoms, 375 three-phonon q-points): 6.5 min on 16 vCPUs (AMD EPYC).", "Together these used 6.5 vCPU-hours."]}}